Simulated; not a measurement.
{"formula": "HfNbCAs", "space_group": "P-3m1", "property": "Bader charges", "method": {"name": "r²SCAN, with Bader's analysis of the density", "program": "our DFT code", "known_error": "In our tests on over 100 crystals, our DFT code's and VASP's mean charges of an element differed by 0.01 e in the median, and by about 0.3 e at most, in perchlorates, where our DFT code's match a calculation with all the electrons."}, "notes": ["Sites are numbered by element in the order of the structure's list, and are given only where an element's atoms differ by 0.05 e or more.", "A Bader charge is not an oxidation state: in a salt it's usually smaller, and in an alloy it also counts how the atoms share the space.", "Our own script averages the atoms' charges, and gives any maximum of the density on a bond between two like atoms of a non-metal or metalloid to those atoms.", "Electrons between the atoms, as in an electride, count as an atom's unless the density has a maximum there.", "The values leave out spin–orbit coupling."], "structure": {"cell": {"a": 3.373, "c": 12.186}, "sites": [["Hf", "2d", "1/3", "2/3", 0.1015], ["Nb", "2d", "1/3", "2/3", 0.4081], ["C", "1a", 0, 0, 0], ["C", "1b", 0, 0, 0.5], ["As", "2d", "1/3", "2/3", 0.741]], "relaxed_in": "r²SCAN", "starting_structure": "a calculated one from the Open Quantum Materials Database"}, "values": {"mean_charges_e": {"Hf": 1.81, "Nb": 1.52, "C": -2.05, "As": -1.27}, "charges_of_unlike_sites_e": {"C1": -2.23, "C2": -1.87}, "mean_basin_volumes_Å3": {"Hf": 12.5, "Nb": 12.6, "C": 13.4, "As": 21.6}}, "ground_state": {"method": "r²SCAN", "program": "our DFT code", "energy_above_hull_meV_per_atom": 0, "magnetic_order": "none"}, "run_times": {"this_property": ["Our DFT code, r²SCAN single point with Bader charges (8 atoms, 900 k-points): 32 s on 4 vCPUs (AMD EPYC)."]}}